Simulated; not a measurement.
{"material": "amorphous Si₇₄Ba₂₆ oxynitride with 53% N", "family": "silicate glasses and oxynitrides", "design": {"base": "Si", "second": "Ba", "second_percent": 26, "third": null, "third_percent": 0, "fourth": null, "fourth_percent": 0, "nitrogen": 53}, "nominal_atomic_percent": {"Ba": 10.95, "N": 30.69, "O": 27.21, "Si": 31.15}, "method": "One cell of this glass, which learned potentials quenched from the melt and DFT then relaxed. One cell's values scatter about the glass's. Springs kept the hot anions from pairing. So fast a quench leaves more disorder than a real glass has, and the composition may really crystallise or unmix. VASP then calculated the cells in r²SCAN+rVV10 at one k-point, without spin. A cell counts as relaxed if no force is over 0.15 eV/Å. A learned potential proposes how the ions follow a strain or a field, and directions in which it slides are pinned. That can leave one cell's modulus a fifth too high. The moduli are Voigt's averages, an upper bound. Neighbours are counted within 1.32 times the cation's usual distance to its three nearest anions, and their means are over the cations. The mean bond length averages each kind of bond's median. The formation energy is from the elements' crystals and molecules, whose runs had their own cutoff and k-meshes, with no correction. The electrons' responses are plain r²SCAN's. The spectrum is of independent electrons on a finer mesh, with the empty bands raised by HSE06's shift. Tauc's line is fitted where α is 30,000 to 200,000 per cm, and no gap is given where it ends well below the cells' lowest transitions. The index is at 633 nm, from ε∞ in a finite field, with that spectrum's dispersion.", "check_against_measurements": {"summary": "Against measurements on dense films and bulk glasses of oxides and oxynitrides, this method's mean error, and its root-mean-square error in a change, were: density 1% low and 5% (45 cases); Young's modulus 18% low and 21% (29 cases); index 1% high and 3% (34 cases); dielectric constant κ 3% low and 37% (76 cases); Tauc gap 13% low and 23% (31 cases, and 1 with no value). Over amorphous materials of all sorts, they were 1% high and 2% for 50 bond lengths, and 1% high and 13% for 53 coordination numbers. No formation energy or thermal conductivity was compared.", "properties": {"density": {"bar": "met", "least_change_taken_as_resolved": "12%"}, "Young's modulus": {"bar": "missed, with an error in a change of 21% (23% among films), against a bar of 11% and 64% for predicting no change", "least_change_taken_as_resolved": "26%"}, "refractive index": {"bar": "missed, with an error in a change of 4.1% among films, against a bar of 3.5% and 19% for predicting no change", "least_change_taken_as_resolved": "7%"}, "dielectric constant κ": {"bar": "missed, with an error in a change of 37% (45% among films), against a bar of 15% and 90% for predicting no change", "least_change_taken_as_resolved": "45%"}, "Tauc gap": {"bar": "missed, with an error in a change of 23%, against a bar of 9% and 39% for predicting no change", "least_change_taken_as_resolved": "26%"}, "mean bond length": {"bar": "missed, with an error in a change of 2.7% among films, against a bar of 2% and 22% for predicting no change", "least_change_taken_as_resolved": "4%"}, "mean coordination number": {"bar": "missed, with an error in a change of 13% (15% among films), against a bar of 10% and 69% for predicting no change", "least_change_taken_as_resolved": "17%"}}}, "atoms_in_the_cell": {"Ba": 10, "N": 30, "O": 27, "Si": 31}, "density_g_per_cm3": 3.579, "youngs_modulus_gpa": 90.282, "mean_coordination": 4.561, "mean_bond_length_angstrom": 2.074, "formation_energy_ev_per_atom": -2.059, "static_dielectric_constant": 8.877, "refractive_index": 1.803, "tauc_gap_ev": 4.806, "bulk_modulus_gpa": 79.302, "shear_modulus_gpa": 34.452, "electronic_dielectric_constant": 3.17, "hse06_gap_between_levels_at_gamma_ev": 4.016, "failures": [], "structure_from_the_learned_potential": {"cubic_cell_side_angstrom": 11.294, "positions_angstrom": {"Ba": [[0.081, 9.215, 6.181], [6.624, 3.077, 8.274], [9.534, 5.825, 5.392], [7.433, 6.214, 0.823], [5.836, 5.303, 3.973], [0.817, 3.372, 8.459], [6.403, 9.179, 3.831], [9.657, 1.308, 5.469], [3.724, 9.349, 7.505], [0.036, 8.953, 10.232]], "N": [[4.907, 8.022, 10.964], [3.367, 0.964, 3.557], [3.592, 3.065, 1.459], [1.023, 2.3, 0.898], [6.128, 0.66, 4.117], [1.555, 3.136, 3.478], [8.546, 1.634, 2.9], [4.001, 1.806, 6.229], [2.65, 7.629, 1.818], [6.016, 7.444, 6.168], [10.302, 3.654, 2.044], [2.284, 4.266, 5.963], [5.045, 4.659, 6.465], [4.383, 3.203, 4.174], [2.346, 10.74, 5.755], [6.052, 8.809, 8.615], [10.674, 0.058, 1.706], [1.029, 1.842, 6.085], [2.234, 0.688, 8.266], [2.689, 3.806, 10.49], [3.672, 5.758, 0.316], [10.288, 4.229, 10.44], [8.073, 3.612, 1.025], [7.581, 11.212, 1.321], [2.935, 9.857, 10.003], [0.986, 6.243, 10.248], [1.386, 5.074, 1.513], [9.724, 1.637, 0.129], [1.56, 10.1, 2.954], [5.743, 3.996, 10.978]], "O": [[5.519, 10.727, 10.799], [3.359, 6.798, 6.353], [5.345, 7.117, 2.173], [7.637, 9.891, 6.887], [7.062, 6.545, 9.643], [3.754, 9.523, 3.775], [8.428, 4.933, 7.899], [8.117, 4.221, 3.82], [6.056, 2.138, 1.8], [0.186, 6.826, 3.106], [0.741, 6.651, 6.044], [10.354, 10.173, 4.13], [6.918, 1.64, 10.631], [8.829, 7.251, 2.938], [3.904, 9.848, 1.281], [0.759, 0.187, 10.542], [7.978, 10.688, 9.759], [2.471, 6.077, 4.001], [10.127, 6.581, 0.725], [9.699, 6.722, 9.563], [10.846, 3.795, 5.226], [10.724, 8.838, 1.761], [4.715, 6.478, 8.538], [3.133, 1.115, 10.848], [8.372, 7.533, 7.534], [8.274, 1.031, 7.643], [9.975, 10.197, 8.101]], "Si": [[10.23, 7.336, 2.18], [2.336, 0.13, 9.797], [6.646, 2.844, 0.443], [8.745, 3.351, 2.656], [10.687, 5.83, 10.589], [2.037, 5.335, 11.182], [1.06, 3.225, 5.155], [4.192, 7.166, 1.03], [2.665, 10.817, 4.135], [9.669, 3.343, 0.374], [5.64, 7.476, 9.479], [2.566, 2.441, 0.245], [0.691, 3.583, 2.075], [2.366, 0.946, 6.619], [4.187, 4.169, 0.176], [2.898, 9.202, 2.375], [8.392, 6.329, 8.641], [4.877, 6.302, 6.885], [6.962, 8.42, 7.276], [4.292, 9.671, 10.98], [3.9, 3.558, 5.863], [9.119, 0.731, 1.512], [1.695, 6.37, 2.6], [0.02, 1.022, 0.441], [2.125, 5.976, 5.629], [7.008, 0.01, 10.916], [3.17, 2.628, 3.061], [4.693, 1.471, 4.585], [8.474, 10.805, 8.135], [6.893, 1.054, 2.678], [11.158, 10.111, 2.746]]}}, "structure_relaxed_by_dft": {"cubic_cell_side_angstrom": 11.283, "positions_angstrom": {"Ba": [[0.122, 9.235, 6.236], [6.631, 3.073, 8.277], [9.558, 5.853, 5.365], [7.421, 6.226, 0.763], [5.885, 5.298, 3.939], [0.772, 3.326, 8.452], [6.382, 9.129, 3.79], [9.643, 1.317, 5.48], [3.717, 9.315, 7.495], [11.21, 8.978, 10.288]], "N": [[4.903, 8.006, 10.933], [3.396, 0.963, 3.551], [3.582, 3.052, 1.44], [1.01, 2.297, 0.89], [6.136, 0.648, 4.163], [1.566, 3.123, 3.47], [8.547, 1.611, 2.914], [4.002, 1.825, 6.235], [2.625, 7.611, 1.798], [6.014, 7.488, 6.145], [10.29, 3.655, 2.057], [2.291, 4.269, 5.955], [5.07, 4.675, 6.447], [4.391, 3.21, 4.167], [2.399, 10.74, 5.746], [6.066, 8.824, 8.606], [10.665, 0.038, 1.691], [1.046, 1.836, 6.084], [2.243, 0.673, 8.253], [2.677, 3.791, 10.464], [3.655, 5.751, 0.287], [10.22, 4.234, 10.436], [8.044, 3.612, 1.082], [7.562, 11.18, 1.342], [2.91, 9.828, 10.001], [0.966, 6.23, 10.208], [1.373, 5.065, 1.488], [9.693, 1.64, 0.147], [1.565, 10.092, 2.952], [5.744, 4.005, 10.998]], "O": [[5.506, 10.714, 10.78], [3.375, 6.807, 6.285], [5.336, 7.096, 2.147], [7.674, 9.921, 6.905], [7.032, 6.507, 9.573], [3.76, 9.492, 3.763], [8.431, 4.929, 7.833], [8.128, 4.15, 3.909], [6.047, 2.125, 1.847], [0.163, 6.786, 3.105], [0.753, 6.671, 6.018], [10.364, 10.197, 4.164], [6.894, 1.638, 10.66], [8.787, 7.214, 2.93], [3.915, 9.813, 1.278], [0.742, 0.203, 10.509], [7.987, 10.673, 9.786], [2.461, 6.046, 3.971], [10.114, 6.606, 0.706], [9.665, 6.72, 9.538], [10.852, 3.798, 5.23], [10.692, 8.825, 1.807], [4.675, 6.525, 8.484], [3.124, 1.103, 10.83], [8.375, 7.542, 7.496], [8.316, 1.06, 7.691], [9.996, 10.196, 8.153]], "Si": [[10.201, 7.315, 2.185], [2.324, 0.115, 9.784], [6.623, 2.84, 0.486], [8.747, 3.333, 2.696], [10.657, 5.827, 10.561], [2.022, 5.326, 11.141], [1.074, 3.219, 5.15], [4.174, 7.156, 1.004], [2.69, 10.807, 4.121], [9.631, 3.349, 0.395], [5.629, 7.479, 9.44], [2.553, 2.43, 0.233], [0.693, 3.576, 2.072], [2.392, 0.951, 6.611], [4.171, 4.165, 0.16], [2.892, 9.178, 2.366], [8.38, 6.323, 8.59], [4.886, 6.322, 6.839], [6.971, 8.446, 7.26], [4.284, 9.649, 10.959], [3.912, 3.578, 5.852], [9.105, 0.712, 1.522], [1.68, 6.35, 2.577], [0.0, 1.026, 0.431], [2.132, 5.971, 5.602], [6.994, 0.005, 10.932], [3.186, 2.624, 3.049], [4.703, 1.479, 4.603], [8.491, 10.809, 8.167], [6.894, 1.034, 2.712], [11.15, 10.112, 2.765]]}}, "run_times": ["melt and quench on the learned potential PET-MAD-S 1.6 (with VASP's single points, to correct its pressure), 6 runs (97 to 100 atoms): 3,806 to 8,016 s each on 4 vCPUs (AMD EPYC, Intel Xeon).", "r²SCAN+rVV10 relaxation in VASP, 6 runs (97 to 100 atoms): 357 to 1,134 s each on 16 vCPUs (AMD EPYC, Intel Xeon).", "r²SCAN response to a field in VASP, 4 runs (97 to 100 atoms): 763 to 1,616 s each on 16 vCPUs (AMD EPYC, Intel Xeon).", "r²SCAN+rVV10 force constants in VASP, 4 runs (97 to 100 atoms): 545 to 637 s each on 16 vCPUs (AMD EPYC, Intel Xeon).", "r²SCAN+rVV10 elastic constants in VASP, 6 runs (97 to 100 atoms): 569 to 1,202 s each on 16 vCPUs (AMD EPYC, Intel Xeon).", "HSE06 levels in VASP, 4 runs (97 to 100 atoms): 194 to 266 s each on 16 vCPUs (AMD EPYC, Intel Xeon).", "r²SCAN optical spectrum in VASP, 4 runs (97 to 100 atoms): 453 to 844 s each on 16 vCPUs (AMD EPYC, Intel Xeon)."]}